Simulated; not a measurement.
{"formula": "ZnVSiO5", "space_group": "P-1", "property": "relaxed structure and formation energy", "method": {"name": "r²SCAN+U (U = 1 eV on V)", "program": "dft", "known_error": "On oxides and halides with a U in our tests, it missed measured formation enthalpies by 0.03 eV per atom and volumes by 1% on average. Its competing phases and elements may have used any of our builds. Put on one zero, their energies agreed within 0.13 meV per atom in nine of ten, but about one magnetic run in fifty ended in another state."}, "notes": ["A learned potential took the relaxation's first steps, and DFT finished it. No distortion of lower symmetry was looked for, except any that an order of spins or orbitals brings, so the crystal may be unstable against one.", "The hull is built from a list of measured and predicted phases of these elements, in the same method. Most of those were relaxed by a learned potential and then loosely by DFT, which in a few left the potential's cell as it was.", "The energies of the metals with a U, and of O₂, F₂ and Cl₂, each have a shift that is fitted to measured formation enthalpies.", "A label such as V1 counts that element's sites, in the structure's order.", "The formation energy is relative to hcp Zn, V's fitted energy, diamond Si and O₂'s fitted energy.", "Our list of phases has no other structure of this formula, so none was compared.", "The relaxed crystal is itself among the listed phases, one from the Materials Project.", "In our tests on six oxides and oxyhalides of Ti or V with one d electron, the gap in r²SCAN with a U was 0.1 to 0.7 eV too narrow in three, but about 0.8 too wide in the three whose measured gaps are only 0.1 to 0.2 eV.", "r²SCAN+U can choose the wrong magnetic order, or give one to a crystal that really has none.", "A U can give moments to a compound with one d electron that really has none, as it does the metal SrVO₃, and VO₂, whose ions really pair."], "caution": "Some of these results are doubtful; see the notes after them.", "values": {"formation_energy_eV_per_atom": -2.49, "energy_above_hull_meV_per_atom": 46, "band_gap_eV": 1.24, "gap_is_direct": false, "least_direct_gap_eV": 1.31, "density_g_per_cm3": 4.29, "volume_Å3_per_atom": 10.85, "magnetic_order": "ferromagnetic", "kind_of_order_is_decided_in_this_method": false, "net_moment_μB_per_formula_unit": 1.0, "dimensions_of_bonding": 3, "is_polar": false, "nearest_neighbours_Å": {"Si–O": 1.62, "V–O": 1.8, "Zn–O": 1.92}, "neighbours": {"Zn": "5 O (4 at 1.92 to 2.10 and 1 at 2.70 Å) [1 more O at 2.79 Å]", "V1 and V2": "6 O at 1.80 to 2.04 Å [VO₆ octahedron, uneven bonds, angles 86 to 94°]", "Si": "4 O (2 at 1.62 and 2 at 1.64 Å) [SiO₄ tetrahedron, angles 102 to 112°]", "O1": "1 Si at 1.64 Å, 2 Zn at 2.00 and 2.70 Å and 1 V at 2.04 Å", "O2": "2 V at 1.81 and 1.94 Å and 1 Zn at 1.97 Å", "O3 and O4": "1 Si at 1.62 to 1.64 Å, 1 V at 1.99 to 2.04 Å and 1 Zn at 1.92 to 2.10 Å", "O5": "1 Si at 1.62 Å and 1 V at 1.80 Å (Si–O–V 150°)"}, "shortest_distances_of_other_pairs_Å": {"Zn–V": 2.93, "Zn–Si": 2.96, "V–Si": 3.21, "V–V": 3.54, "Zn–Zn": 3.72, "Si–Si": 3.75}, "lowest_mixture_of_other_formulas": [{"formula": "Zn2SiO4", "space_group": "R-3", "share_of_atoms": 0.438, "formation_energy_eV_per_atom": -2.347, "structure_is_from": "the Materials Project"}, {"formula": "VO2", "space_group": "P2_1/c", "share_of_atoms": 0.375, "formation_energy_eV_per_atom": -2.465, "structure_is_from": "our own calculations"}, {"formula": "SiO2", "space_group": "P3_221", "share_of_atoms": 0.188, "formation_energy_eV_per_atom": -3.12, "structure_is_from": "the Materials Project"}], "energy_above_that_mixture_meV_per_atom": 46}, "structure": {"cell": {"a": 5.139, "b": 5.46, "c": 7.087, "alpha": 106.6, "beta": 107.04, "gamma": 101.23}, "sites": [["Zn", "2i", 0.274, 0.6627, 0.2733], ["V", "1a", 0, 0, 0], ["V", "1b", 0, 0, 0.5], ["Si", "2i", 0.3154, 0.6461, 0.7571], ["O", "2i", 0.0818, 0.6514, 0.8727], ["O", "2i", 0.1026, 0.955, 0.2715], ["O", "2i", 0.2389, 0.7682, 0.5719], ["O", "2i", 0.3379, 0.3415, 0.6667], ["O", "2i", 0.3653, 0.1888, 0.0675]], "relaxed_in": "r²SCAN+U (U = 1 eV on V)", "before_relaxation": {"source": "a calculated one from the Alexandria database", "space_group": "P-1", "cell": {"a": 5.209, "b": 5.547, "c": 7.234, "alpha": 106.75, "beta": 107.14, "gamma": 100.97}, "sites": [["Zn", "2i", 0.2739, 0.6594, 0.2779], ["V", "1a", 0, 0, 0], ["V", "1b", 0, 0, 0.5], ["Si", "2i", 0.3149, 0.6467, 0.7557], ["O", "2i", 0.0818, 0.6531, 0.8694], ["O", "2i", 0.1009, 0.9497, 0.2702], ["O", "2i", 0.2382, 0.7691, 0.5728], ["O", "2i", 0.3368, 0.3432, 0.6642], ["O", "2i", 0.3672, 0.1903, 0.0716]]}}, "notes_on_the_results": {"notes": ["Through its 5 O, Zn shares edges with 1 Zn and 2 V, and corners with 2 V and 4 Si. Through its 6 O, each V shares edges with 2 Zn, and corners with 2 Zn, 2 V (V–O–V 142°) and 4 Si. Through its 4 O, Si shares corners with 4 Zn and 4 V.", "The magnetic order is undecided, since the lowest states are too close to rank with confidence.", "The gap depends on the order: in r²SCAN+U and on the same k-points, another state, with opposed spins and no net moment, has a gap that is 0.11 eV wider.", "Occupations of the d shells' natural orbitals, out of 1 for each spin, with U = 1 eV on V: V1, majority 0.97, 0.35, 0.27, 0.25, 0.23 and minority 0.31, 0.26, 0.19, 0.18, 0.10; V2, majority 0.99, 0.37, 0.29, 0.25, 0.21 and minority 0.31, 0.24, 0.20, 0.15, 0.09.", "The electrons with a U may settle in several states, and this is the lowest that a search found in this cell.", "The band gap is indirect, from a point near k = (0.3, 0.44, −0.41) to the zone-boundary point k = (0, 0.5, 0). Both edges of the gap belong to the majority spin. The least direct gap within one spin lies at a point near k = (−0.13, 0.52, 0.01). Here k is in the reciprocal axes of the conventional cell."]}, "run_times": {"relaxation_and_ground_state": ["The learned potential PET-OMat, first guess at the structure, which DFT may not use (16 atoms): 16 s on 4 vCPUs (AMD EPYC).", "r²SCAN+U single point, 25 runs (spin-polarised): from 7 s (16 atoms, 60 k-points) to 90 s (64 atoms, 84 k-points) on 16 vCPUs (AMD EPYC), summing to 7.6 min.", "r²SCAN+U single point, 3 runs (16 atoms, light settings): from 9 s (60 k-points) to 15 s (36 k-points, spin-polarised) on 4 vCPUs (AMD EPYC), summing to 36 s.", "r²SCAN+U search for the lowest filling of the orbitals, 2 runs (16 atoms, 18 k-points, spin-polarised, light settings): 11 to 23 s each on 4 vCPUs (AMD EPYC).", "r²SCAN+U relaxation (16 atoms, 60 k-points, spin-polarised, 8 steps): 16 s on 16 vCPUs (AMD EPYC).", "r²SCAN+U single point with band energies, 3 runs (16 atoms, 336 k-points, spin-polarised): from 25 s (bands at 68 k-points) to 47 s (bands at 216 k-points) on 16 vCPUs (AMD EPYC), summing to 1.8 min.", "Together these used 2.7 vCPU-hours."]}}